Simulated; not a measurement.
{"material": "K(110) on Zr-ended ZrB₂(0001) (aluminium diboride structure)", "family": "metal films on borides", "design": {"metal": "K(110)", "substrate": "ZrB2(0001):Zr"}, "interface": "K(110) on Zr-ended ZrB₂(0001) (aluminium diboride structure)", "metal_structure": "bcc", "model": "A clean film on a clean face, at 0 K. It is strained to a common cell with at least six of its atoms to a layer, and never to a smaller one or a multiple of that, even where the two lattices match, so it usually meets the face at many different sites. The work of adhesion is the work to part them, or twice the metal's surface energy if that is less. The contact angle follows from it by the Young–Dupré equation.", "method": "r²SCAN+rVV10 with PAW at 450 eV, in the DFT code. The learned potential PET-MAD searched for the face's reconstruction and the film's placing, and DFT relaxed the lowest that it found, with the ceramic's lower half held and the film's outer layers rigid. There is no dipole correction. Each material's crystal and surface energy, and an insulator's band edges, were calculated once beforehand, and aren't among this design's timed runs.", "check_against_measurements": {"summary": "The work of adhesion was compared with published wetting, mostly read at second hand (Samsonov 1973, Passerone 2006 and 2007, and others). Nearly all is of liquid drops, whose works were divided by 0.78, the median ratio of the liquids' measured tensions to the calculated surface energies. On 18 pairs, changes were 1.21 J/m² off, against 1.36 for predicting none. All 18 were calculated to wet fully, though 13 were measured at over 90°, perhaps on oxidised faces. Each value is then twice the metal's surface energy, whatever the substrate. With one disputed pair, Cu on TiB₂, the method is no better than predicting no change. The height is unchecked. Those pairs are all on TiB₂, ZrB₂ and HfB₂, so the other borides are unchecked, as are films of Sb, Bi and compounds.", "properties": {"work of adhesion": {"bar": "missed, with an error in a change of 1.21 J/m² where at most 0.45 was allowed, and 55% of signs right where 80% were needed", "least_change_taken_as_resolved": "1.3 J/m²"}}}, "caution": "Some of these results are doubtful; see the notes after them.", "work_of_adhesion_J_per_m2": 0.26, "work_to_part_J_per_m2": 1.09, "work_to_part_before_sides_relax_J_per_m2": 1.11, "work_to_part_by_PET_MAD_J_per_m2": 1.2, "given_back_as_sides_relax_J_per_m2": {"film": 0.02, "ceramic": 0.0}, "contact_angle_degrees": 0, "metal_surface_energy_J_per_m2": 0.13, "ceramic_surface_energy_mean_of_both_faces_J_per_m2": 4.35, "first_layer_above_highest_ceramic_atom_angstrom": 3.52, "first_layer_to_nearest_ceramic_atom": {"K–B": {"least_angstrom": 5.21, "mean_angstrom": 5.29, "film_atoms": 6, "film_atoms_near_the_least": 6, "near_means_within_angstrom": 0.35}, "K–Zr": {"least_angstrom": 3.69, "mean_angstrom": 3.78, "film_atoms": 6, "film_atoms_near_the_least": 6, "near_means_within_angstrom": 0.35}}, "in_the_top_angstrom_of_a_cell_of_the_bare_face": "1 Zr", "area_angstrom2": 112.7, "film_principal_strains": [0.0057, -0.0603], "angle_as_laid_between_film_shortest_in_plane_bond_and_face_shortest_repeat_degrees": 12.2, "k_mesh": [3, 2, 1], "structure_relaxed_by_PET_MAD": {"cell_angstrom": [[-1.582, 8.22, 0.0], [-12.656, -5.48, 0.0], [0.0, 0.0, 35.158]], "elements": ["B", "B", "B", "B", "B", "B", "B", "B", "B", "B", "B", "B", "B", "B", "B", "B", "B", "B", "B", "B", "B", "B", "B", "B", "B", "B", "Zr", "Zr", "Zr", "Zr", "Zr", "Zr", "Zr", "Zr", "Zr", "Zr", "Zr", "Zr", "Zr", "B", "B", "B", "B", "B", "B", "B", "B", "B", "B", "B", "B", "B", "B", "B", "B", "B", "B", "B", "B", "B", "B", "B", "B", "B", "B", "Zr", "Zr", "Zr", "Zr", "Zr", "Zr", "Zr", "Zr", "Zr", "Zr", "Zr", "Zr", "Zr", "B", "B", "B", "B", "B", "B", "B", "B", "B", "B", "B", "B", "B", "B", "B", "B", "B", "B", "B", "B", "B", "B", "B", "B", "B", "B", "Zr", "Zr", "Zr", "Zr", "Zr", "Zr", "Zr", "Zr", "Zr", "Zr", "Zr", "Zr", "Zr", "K", "K", "K", "K", "K", "K", "K", "K", "K", "K", "K", "K", "K", "K", "K", "K", "K", "K", "K", "K", "K", "K", "K", "K"], "positions_angstrom": [[-11.072, -0.913, 5.5], [-12.654, 1.827, 5.5], [-7.909, -0.913, 5.5], [-9.491, 1.827, 5.5], [-9.491, -3.653, 5.5], [-6.327, 1.827, 5.5], [-7.909, 4.567, 5.5], [-3.163, 1.827, 5.5], [-4.745, 4.567, 5.5], [-4.745, -0.913, 5.5], [-12.654, -3.653, 5.5], [-1.581, 4.567, 5.5], [-3.163, 7.307, 5.5], [-9.492, -1.826, 5.5], [-11.074, 0.914, 5.5], [-6.328, -1.826, 5.5], [-7.91, 0.914, 5.5], [-9.492, 3.654, 5.5], [-4.747, 0.914, 5.5], [-6.328, 3.654, 5.5], [-1.583, 0.914, 5.5], [-3.165, 3.654, 5.5], [-4.747, 6.394, 5.5], [-11.074, -4.566, 5.5], [-12.656, -1.826, 5.5], [-1.583, 6.394, 5.5], [-11.074, -2.74, 7.142], [-12.656, 0.0, 7.142], [-7.91, -2.74, 7.142], [-9.492, 0.0, 7.142], [-11.074, 2.74, 7.142], [-6.328, 0.0, 7.142], [-7.91, 2.74, 7.142], [-3.164, 0.0, 7.142], [-4.746, 2.74, 7.142], [-6.328, 5.48, 7.142], [-12.656, -5.48, 7.142], [-1.582, 2.74, 7.142], [-3.164, 5.48, 7.142], [-11.074, -0.913, 8.954], [-12.656, 1.827, 8.954], [-7.91, -0.913, 8.954], [-9.492, 1.827, 8.954], [-9.492, -3.653, 8.954], [-6.328, 1.827, 8.954], [-7.91, 4.567, 8.954], [-3.164, 1.827, 8.954], [-4.746, 4.567, 8.954], [-4.746, -0.913, 8.954], [-12.656, -3.653, 8.954], [-1.582, 4.567, 8.954], [-3.164, 7.307, 8.954], [-9.492, -1.827, 8.954], [-11.074, 0.913, 8.954], [-6.328, -1.827, 8.954], [-7.91, 0.913, 8.954], [-9.492, 3.653, 8.954], [-4.746, 0.913, 8.954], [-6.328, 3.653, 8.954], [-1.582, 0.913, 8.954], [-3.164, 3.653, 8.954], [-4.746, 6.393, 8.954], [-11.074, -4.567, 8.954], [-12.656, -1.827, 8.954], [-1.582, 6.393, 8.954], [-11.073, -2.738, 10.731], [-12.656, 0.003, 10.756], [-7.911, -2.738, 10.73], [-9.493, 0.002, 10.73], [-11.075, 2.743, 10.73], [-6.328, 0.001, 10.755], [-7.911, 2.743, 10.755], [-3.164, 0.001, 10.729], [-4.746, 2.743, 10.73], [-6.327, 5.483, 10.73], [-0.001, 0.002, 10.729], [-1.583, 2.742, 10.757], [-3.165, 5.483, 10.732], [-11.068, -0.915, 12.504], [-12.656, 1.839, 12.503], [-7.917, -0.917, 12.503], [-9.5, 1.826, 12.501], [-9.494, -3.653, 12.509], [-6.322, 1.834, 12.496], [-7.91, 4.578, 12.503], [-3.171, 1.823, 12.502], [-4.746, 4.571, 12.507], [-4.738, -0.915, 12.502], [-12.649, -3.656, 12.501], [-1.59, 4.574, 12.499], [-3.165, 7.309, 12.51], [-9.492, -1.824, 12.507], [-11.068, 0.922, 12.503], [-6.329, -1.832, 12.502], [-7.916, 0.913, 12.495], [-9.501, 3.662, 12.501], [-4.738, 0.919, 12.5], [-6.321, 3.662, 12.502], [-1.583, 0.907, 12.502], [-3.171, 3.661, 12.502], [-4.745, 6.398, 12.51], [-11.073, -4.564, 12.509], [-12.648, -1.827, 12.499], [-1.59, 6.402, 12.501], [-11.08, -2.732, 14.236], [-12.659, 0.007, 14.186], [-7.911, -2.744, 14.234], [-9.483, 0.007, 14.231], [-11.063, 2.733, 14.244], [-6.322, 0.004, 14.182], [-7.913, 2.742, 14.182], [-3.171, 0.011, 14.245], [-4.75, 2.738, 14.232], [-6.323, 5.485, 14.236], [0.003, 0.002, 14.228], [-1.576, 2.739, 14.182], [-3.154, 5.475, 14.234], [-9.057, 2.771, 17.747], [-6.737, 8.269, 17.736], [-13.242, 0.992, 17.756], [-11.077, 6.456, 17.756], [-17.391, -0.922, 17.775], [-15.224, 4.597, 17.754], [-8.318, 5.787, 21.995], [-5.67, 2.437, 22.114], [-12.543, 3.967, 22.036], [-9.889, 0.608, 22.113], [-16.76, 2.124, 22.024], [-14.107, -1.222, 22.094], [-9.2, 3.236, 25.91], [-7.881, 8.26, 25.91], [-13.418, 1.41, 25.91], [-12.1, 6.433, 25.91], [-17.637, -0.417, 25.91], [-16.318, 4.606, 25.91], [-8.54, 5.748, 29.658], [-5.64, 2.551, 29.658], [-12.759, 3.921, 29.658], [-9.859, 0.725, 29.658], [-16.978, 2.095, 29.658], [-14.077, -1.102, 29.658]]}, "structure_relaxed_by_DFT": {"cell_angstrom": [[-1.582, 8.22, 0.0], [-12.656, -5.48, 0.0], [0.0, 0.0, 35.158]], "elements": ["B", "B", "B", "B", "B", "B", "B", "B", "B", "B", "B", "B", "B", "B", "B", "B", "B", "B", "B", "B", "B", "B", "B", "B", "B", "B", "Zr", "Zr", "Zr", "Zr", "Zr", "Zr", "Zr", "Zr", "Zr", "Zr", "Zr", "Zr", "Zr", "B", "B", "B", "B", "B", "B", "B", "B", "B", "B", "B", "B", "B", "B", "B", "B", "B", "B", "B", "B", "B", "B", "B", "B", "B", "B", "Zr", "Zr", "Zr", "Zr", "Zr", "Zr", "Zr", "Zr", "Zr", "Zr", "Zr", "Zr", "Zr", "B", "B", "B", "B", "B", "B", "B", "B", "B", "B", "B", "B", "B", "B", "B", "B", "B", "B", "B", "B", "B", "B", "B", "B", "B", "B", "Zr", "Zr", "Zr", "Zr", "Zr", "Zr", "Zr", "Zr", "Zr", "Zr", "Zr", "Zr", "Zr", "K", "K", "K", "K", "K", "K", "K", "K", "K", "K", "K", "K", "K", "K", "K", "K", "K", "K", "K", "K", "K", "K", "K", "K"], "positions_angstrom": [[-11.072, -0.913, 5.5], [-12.654, 1.827, 5.5], [-7.909, -0.913, 5.5], [-9.491, 1.827, 5.5], [-9.491, -3.653, 5.5], [-6.327, 1.827, 5.5], [-7.909, 4.567, 5.5], [-3.163, 1.827, 5.5], [-4.745, 4.567, 5.5], [-4.745, -0.913, 5.5], [-12.654, -3.653, 5.5], [-1.581, 4.567, 5.5], [-3.163, 7.307, 5.5], [-9.492, -1.826, 5.5], [-11.074, 0.914, 5.5], [-6.328, -1.826, 5.5], [-7.91, 0.914, 5.5], [-9.492, 3.654, 5.5], [-4.747, 0.914, 5.5], [-6.328, 3.654, 5.5], [-1.583, 0.914, 5.5], [-3.165, 3.654, 5.5], [-4.747, 6.394, 5.5], [-11.074, -4.566, 5.5], [-12.656, -1.826, 5.5], [-1.583, 6.394, 5.5], [-11.074, -2.74, 7.142], [-12.656, 0.0, 7.142], [-7.91, -2.74, 7.142], [-9.492, 0.0, 7.142], [-11.074, 2.74, 7.142], [-6.328, 0.0, 7.142], [-7.91, 2.74, 7.142], [-3.164, 0.0, 7.142], [-4.746, 2.74, 7.142], [-6.328, 5.48, 7.142], [-12.656, -5.48, 7.142], [-1.582, 2.74, 7.142], [-3.164, 5.48, 7.142], [-11.074, -0.913, 8.954], [-12.656, 1.827, 8.954], [-7.91, -0.913, 8.954], [-9.492, 1.827, 8.954], [-9.492, -3.653, 8.954], [-6.328, 1.827, 8.954], [-7.91, 4.567, 8.954], [-3.164, 1.827, 8.954], [-4.746, 4.567, 8.954], [-4.746, -0.913, 8.954], [-12.656, -3.653, 8.954], [-1.582, 4.567, 8.954], [-3.164, 7.307, 8.954], [-9.492, -1.827, 8.954], [-11.074, 0.913, 8.954], [-6.328, -1.827, 8.954], [-7.91, 0.913, 8.954], [-9.492, 3.653, 8.954], [-4.746, 0.913, 8.954], [-6.328, 3.653, 8.954], [-1.582, 0.913, 8.954], [-3.164, 3.653, 8.954], [-4.746, 6.393, 8.954], [-11.074, -4.567, 8.954], [-12.656, -1.827, 8.954], [-1.582, 6.393, 8.954], [-11.073, -2.741, 10.738], [-12.655, 0.0, 10.736], [-7.911, -2.74, 10.739], [-9.492, 0.0, 10.738], [-11.074, 2.74, 10.739], [-6.328, -0.001, 10.737], [-7.91, 2.741, 10.737], [-3.164, -0.0, 10.739], [-4.746, 2.74, 10.738], [-6.327, 5.48, 10.739], [-0.0, 0.0, 10.739], [-1.583, 2.74, 10.736], [-3.165, 5.481, 10.739], [-11.071, -0.914, 12.506], [-12.654, 1.828, 12.508], [-7.912, -0.914, 12.507], [-9.493, 1.829, 12.509], [-9.491, -3.653, 12.512], [-6.324, 1.827, 12.504], [-7.909, 4.568, 12.508], [-3.164, 1.826, 12.509], [-4.745, 4.569, 12.512], [-4.744, -0.913, 12.511], [-12.656, -3.653, 12.506], [-1.582, 4.569, 12.502], [-3.165, 7.308, 12.51], [-9.494, -1.828, 12.511], [-11.074, 0.915, 12.508], [-6.329, -1.827, 12.508], [-7.913, 0.914, 12.504], [-9.494, 3.653, 12.51], [-4.745, 0.911, 12.51], [-6.326, 3.655, 12.508], [-1.585, 0.913, 12.508], [-3.167, 3.654, 12.507], [-4.747, 6.394, 12.512], [-11.074, -4.568, 12.51], [-12.656, -1.828, 12.503], [-1.582, 6.394, 12.506], [-11.08, -2.744, 14.203], [-12.649, -0.009, 14.186], [-7.907, -2.741, 14.204], [-9.496, 0.008, 14.207], [-11.078, 2.742, 14.213], [-6.342, -0.0, 14.183], [-7.896, 2.74, 14.184], [-3.16, -0.001, 14.214], [-4.743, 2.734, 14.209], [-6.334, 5.482, 14.206], [-0.001, 0.001, 14.198], [-1.59, 2.751, 14.183], [-3.158, 5.485, 14.202], [-8.894, 2.842, 17.738], [-6.914, 8.263, 17.736], [-13.095, 1.019, 17.734], [-11.132, 6.45, 17.725], [-17.344, -0.856, 17.732], [-15.383, 4.577, 17.728], [-8.338, 5.751, 21.84], [-5.622, 2.438, 21.947], [-12.555, 3.926, 21.836], [-9.84, 0.613, 21.946], [-16.775, 2.099, 21.836], [-14.06, -1.212, 21.936], [-9.195, 3.23, 25.871], [-7.877, 8.254, 25.871], [-13.413, 1.404, 25.871], [-12.095, 6.427, 25.871], [-17.632, -0.423, 25.871], [-16.314, 4.6, 25.871], [-8.536, 5.742, 29.62], [-5.636, 2.546, 29.62], [-12.754, 3.916, 29.62], [-9.854, 0.719, 29.62], [-16.973, 2.089, 29.62], [-14.073, -1.108, 29.62]]}, "work_of_adhesion_is_capped": "The calculated work to part is larger than the metal's own work of cohesion, so the work of adhesion is the latter. The work to part is the interface's, and a margin of under about 0.1 J/m² doesn't settle which would break first.", "notes_on_the_results": {"known_limit": "The work to part is the strained film's, while the metal's surface energy is the unstrained one. The contact angle, the cap on the work of adhesion and any interface energy therefore mix the two, and may be biased where the strain changes the film's area by over 5%, as it does in this cell. The size of that bias wasn't calculated. "}, "run_times": ["search of a film's placings with PET-MAD (141 atoms): 208 s on 16 vCPUs (AMD EPYC).", "r²SCAN+rVV10 relaxation of a slab, 5 runs (24 to 141 atoms): 15 to 268 s each on 16 vCPUs (AMD EPYC, Intel Xeon)."]}